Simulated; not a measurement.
{"material": "Zn on AlN(10-10)", "family": "contacts to nitride semiconductors", "design": {"semiconductor": "AlN", "face": "(10-10)", "contact": "Zn"}, "name": "Zn on AlN(10-10)", "semiconductor": "AlN", "semiconductor_face": "(10-10)", "contact": "Zn", "contact_structure": "hcp", "contact_space_group": "P6_3/mmc", "spin": "none, so any magnetic order is left out", "terminating_element": null, "segregated_element": null, "method": "Periodic cells of alternating semiconductor and contact, each with two interfaces and its own orientation of the contact, which takes the strain. The learned potential PET-MAD chose each cell's endings and arrangement. Our DFT code then relaxed all but the semiconductor's middle in r²SCAN (PAW, 480 eV). A barrier joins r²SCAN's Fermi level to the bulk's HSE06 band edges through the electrostatic potential in that middle, with spin–orbit coupling in the valence edge. It and the interface energy are means of the cell's two interfaces. The interface energy is against the bulk semiconductor and the strained contact, whose strain energy is the learned potential's, at the chemical potentials given, which are in the middle of any range that is left free, and against the pure element for any added atoms. That with no reservoir has each cell at the potentials that favour it least, of those that the two crystals allow. A relaxation has settled once its forces are under 0.12 eV/Å and the next step promises under 0.03 eV, or once they are under 0.35 eV/Å and two steps have gained under 0.03 eV.", "check_against_measurements": {"summary": "This method failed its comparison with measurements on such contacts. Against published electron barriers of 13 contacts on GaN and AlN, it was 1.16 eV off (root mean square), though studies of n-type and p-type layers differ by more than that among themselves. Within one study, the difference between two contacts was 1.00 eV off, which is worse than the 0.42 eV of predicting none. AlGaN₂, BN, most compounds and interface energies are unchecked. That comparison came before the search was made to favour stoichiometric faces, and a rerun of most of its cases was still worse than predicting none. The calculated gaps of GaN and AlN are 3.15 and 5.61 eV, against a measured 3.43 (Liu et al., MRS Proceedings) and 6.02 (Physical Review B 82, 075208, 2010). So these values are this method's, and aren't known to be a real contact's.", "properties": {}}, "notes": ["every interface is clean and at 0 K; the search lets the outer 3 to 4 Å of each crystal mix, which for a reactive metal can take up most or all of the contact, as that may be only 11 Å thick", "the search is short and can miss the lowest arrangement, and the barriers have no image lowering or band bending", "the k-mesh is shifted to leave out the zone's centre, so states at a band's very edge aren't sampled; a negative barrier means that the Fermi level lies in the band, and its size is rough", "VASP supplied the band edges' small steps from the k-mesh to the true extrema, and the spin–orbit shift", "in choosing the cells, any more or less N than a stoichiometric face has was priced at whichever end of the semiconductor's range of chemical potentials favours it least"], "caution": "Some of these results are doubtful; see the notes after them.", "electron_barrier_eV": 2.62, "hole_barrier_eV": 2.98, "hse06_band_gap_eV": 5.61, "interface_energy_J_per_m2": 1.64, "interface_energy_with_no_reservoir_J_per_m2": 1.64, "values_are": "means over the cells", "cells_without_a_result": 0, "barrier_standard_error_eV": 0.19, "barrier_standard_error_is": "from the 0.27 eV by which such a contact's cells usually scatter", "chemical_potentials_against_the_elements_eV": {"Al": -1.63, "N": -1.63, "Zn": 0.0}, "cells": [{"contact_face": "(0001)", "contact_strains_percent": [2.3, -5.4], "area_angstrom2": 46.3, "formula": "Al54N54Zn46", "electron_barrier_eV": 2.54, "hole_barrier_eV": 3.07, "interface_energy_J_per_m2": 1.69, "k_mesh": [6, 4, 1], "largest_force_eV_per_angstrom": 0.06, "relaxation_settled": true, "thickest_mixed_layer_angstrom": 0.0, "contact_atoms": 46, "contact_atoms_over_3.6_angstrom_from_the_semiconductors": 32, "structure_from_the_learned_potential": {"lattice_angstrom": [[0.0, 4.974, 0.0], [-9.318, 0.0, 0.0], [-3.048, 1.75, 39.299]], "species": ["Zn", "Zn", "Zn", "Zn", "Zn", "Zn", "Zn", "Zn", "Zn", "Zn", "Zn", "Zn", "Zn", "Zn", "Zn", "Al", "Al", "N", "Al", "N", "N", "N", "N", "N", "Al", "Al", "Al", "Al", "Al", "Al", "N", "N", "N", "N", "N", "N", "Al", "Al", "Al", "Al", "N", "Al", "N", "Al", "N", "Al", "N", "Al", "N", "Al", "N", "Al", "N", "Al", "N", "Al", "N", "Al", "N", "Al", "N", "Al", "N", "Al", "N", "Al", "N", "Al", "N", "Al", "N", "Al", "N", "Al", "N", "Al", "N", "Al", "N", "Al", "N", "Al", "N", "Al", "N", "Al", "N", "Al", "N", "Al", "N", "Al", "N", "Al", "N", "Al", "N", "Al", "N", "Al", "Al", "Al", "N", "N", "N", "N", "N", "Al", "Al", "N", "Al", "Al", "Al", "Al", "N", "N", "N", "N", "Al", "N", "N", "Al", "Al", "Zn", "Zn", "Zn", "Zn", "Zn", "Zn", "Zn", "Zn", "Zn", "Zn", "Zn", "Zn", "Zn", "Zn", "Zn", "Zn", "Zn", "Zn", "Zn", "Zn", "Zn", "Zn", "Zn", "Zn", "Zn", "Zn", "Zn", "Zn", "Zn", "Zn", "Zn"], "cartesian_positions_angstrom": [[-7.453, 4.713, -16.308], [-5.038, 0.67, -16.194], [-2.77, 4.459, -16.357], [-0.469, 0.888, -16.141], [-2.776, 1.96, -15.585], [-0.644, 3.374, -15.292], [-5.027, 3.093, -15.155], [-7.591, 2.286, -15.296], [-6.211, 0.726, -13.843], [-8.489, 4.858, -13.858], [-3.911, 4.974, -13.848], [-1.537, 0.493, -13.649], [-6.399, 3.164, -13.07], [-9.258, 2.399, -13.024], [-3.139, 2.545, -13.099], [-0.009, 4.949, -11.179], [-3.094, 4.938, -11.185], [-9.315, 3.087, -11.168], [-6.208, 4.983, -11.145], [-3.104, 3.074, -11.193], [-6.221, 3.122, -11.11], [-7.77, 0.617, -10.334], [-4.646, 0.613, -10.341], [-1.557, 0.595, -10.327], [-1.553, 2.488, -10.315], [-4.653, 2.502, -10.316], [-7.775, 2.507, -10.288], [-7.767, 4.979, -8.5], [-4.654, 4.977, -8.505], [-1.553, 4.971, -8.499], [-1.558, 3.078, -8.533], [-4.656, 3.084, -8.531], [-7.769, 3.087, -8.512], [-6.21, 0.605, -7.638], [-9.319, 0.603, -7.633], [-3.106, 0.6, -7.633], [-9.323, 2.503, -7.614], [-6.21, 2.506, -7.618], [-3.107, 2.5, -7.617], [-6.211, 0.015, -5.824], [-6.211, 3.09, -5.839], [-3.105, 0.015, -5.822], [-3.107, 3.091, -5.838], [-0.001, 0.016, -5.822], [-0.001, 3.092, -5.835], [-7.765, 2.501, -4.931], [-7.765, 0.602, -4.931], [-4.659, 2.501, -4.931], [-4.659, 0.602, -4.931], [-1.553, 2.501, -4.931], [-1.553, 0.602, -4.931], [-4.659, 0.014, -3.138], [-4.659, 3.089, -3.138], [-1.553, 0.014, -3.138], [-1.553, 3.089, -3.138], [-7.765, 0.014, -3.138], [-7.765, 3.089, -3.138], [-6.212, 2.501, -2.242], [-6.212, 0.602, -2.242], [-3.106, 2.501, -2.242], [-3.106, 0.602, -2.242], [0.0, 2.501, -2.242], [0.0, 0.602, -2.242], [-3.106, 0.014, -0.448], [-3.106, 3.089, -0.448], [0.0, 0.014, -0.448], [0.0, 3.089, -0.448], [-6.212, 0.014, -0.448], [-6.212, 3.089, -0.448], [-4.659, 2.501, 0.448], [-4.659, 0.602, 0.448], [-1.553, 2.501, 0.448], [-1.553, 0.602, 0.448], [-7.765, 2.501, 0.448], [-7.765, 0.602, 0.448], [-1.553, 0.014, 2.242], [-1.553, 3.089, 2.242], [-7.765, 0.014, 2.242], [-7.765, 3.089, 2.242], [-4.659, 0.014, 2.242], [-4.659, 3.089, 2.242], [-3.106, 2.501, 3.138], [-3.106, 0.602, 3.138], [0.0, 2.501, 3.138], [0.0, 0.602, 3.138], [-6.212, 2.501, 3.138], [-6.212, 0.602, 3.138], [0.0, 0.014, 4.931], [0.0, 3.089, 4.931], [-6.212, 0.014, 4.931], [-6.212, 3.089, 4.931], [-3.106, 0.014, 4.931], [-3.106, 3.089, 4.931], [-1.551, 2.504, 5.822], [-1.553, 0.607, 5.839], [-7.766, 2.505, 5.824], [-7.765, 0.607, 5.838], [-4.659, 2.504, 5.821], [-4.66, 0.607, 5.836], [-4.659, 4.996, 7.615], [-1.549, 4.99, 7.617], [-7.768, 4.988, 7.617], [-4.658, 3.097, 7.629], [-1.547, 3.089, 7.635], [-7.767, 3.088, 7.638], [-3.104, 0.605, 8.518], [-6.216, 0.601, 8.522], [-3.103, 2.496, 8.491], [-6.212, 2.493, 8.495], [0.001, 0.596, 8.535], [0.001, 2.491, 8.515], [-3.108, 4.989, 10.298], [-6.21, 4.984, 10.303], [-9.313, 4.991, 10.318], [-3.103, 3.1, 10.317], [-6.217, 3.091, 10.324], [-9.313, 3.097, 10.357], [-4.659, 0.614, 11.148], [-4.656, 2.467, 11.129], [-1.558, 0.62, 11.152], [-7.758, 0.598, 11.189], [-7.755, 2.463, 11.198], [-1.564, 2.479, 11.184], [-1.586, 0.112, 13.036], [-7.686, 4.87, 13.03], [-4.677, 0.507, 13.144], [-5.768, 3.121, 13.652], [-3.378, 3.02, 13.571], [-8.035, 2.454, 13.918], [-1.06, 2.72, 13.892], [0.051, 4.799, 15.134], [-2.3, 0.898, 15.344], [-6.802, 0.742, 15.3], [-4.512, 4.536, 15.558], [-4.518, 2.052, 15.879], [-6.775, 3.247, 16.278], [-2.262, 3.411, 16.294], [0.1, 2.312, 16.176], [-0.977, 3.334, 18.738], [-1.033, 0.725, 17.788], [-7.993, 2.082, 18.431], [-5.654, 3.37, 18.761], [-8.045, 4.579, 18.119], [-5.681, 0.792, 17.802], [-3.34, 2.074, 18.354], [-3.364, 4.563, 18.457], [-2.186, 3.395, 21.131], [-2.174, 0.863, 20.428], [0.108, 2.133, 20.754], [-6.91, 3.367, 21.055], [0.148, 4.639, 21.647], [-6.923, 0.816, 20.403], [-4.54, 2.104, 20.726], [-4.513, 4.597, 21.416]]}, "structure_relaxed_in_r2scan": {"lattice_angstrom": [[0.0, 4.974, 0.0], [-9.318, 0.0, 0.0], [-3.078, 1.937, 39.236]], "species": ["Zn", "Zn", "Zn", "Zn", "Zn", "Zn", "Zn", "Zn", "Zn", "Zn", "Zn", "Zn", "Zn", "Zn", "Zn", "Al", "Al", "N", "Al", "N", "N", "N", "N", "N", "Al", "Al", "Al", "Al", "Al", "Al", "N", "N", "N", "N", "N", "N", "Al", "Al", "Al", "Al", "N", "Al", "N", "Al", "N", "Al", "N", "Al", "N", "Al", "N", "Al", "N", "Al", "N", "Al", "N", "Al", "N", "Al", "N", "Al", "N", "Al", "N", "Al", "N", "Al", "N", "Al", "N", "Al", "N", "Al", "N", "Al", "N", "Al", "N", "Al", "N", "Al", "N", "Al", "N", "Al", "N", "Al", "N", "Al", "N", "Al", "N", "Al", "N", "Al", "N", "Al", "N", "Al", "Al", "Al", "N", "N", "N", "N", "N", "Al", "Al", "N", "Al", "Al", "Al", "Al", "N", "N", "N", "N", "Al", "N", "N", "Al", "Al", "Zn", "Zn", "Zn", "Zn", "Zn", "Zn", "Zn", "Zn", "Zn", "Zn", "Zn", "Zn", "Zn", "Zn", "Zn", "Zn", "Zn", "Zn", "Zn", "Zn", "Zn", "Zn", "Zn", "Zn", "Zn", "Zn", "Zn", "Zn", "Zn", "Zn", "Zn"], "cartesian_positions_angstrom": [[-7.488, 4.657, -16.295], [-5.193, 0.927, -16.104], [-2.887, 4.567, -16.369], [-0.523, 0.908, -16.113], [-2.916, 2.089, -15.58], [-0.705, 3.395, -15.286], [-5.12, 3.42, -15.242], [-7.6, 2.252, -15.268], [-6.326, 0.486, -13.791], [-8.61, 4.873, -13.842], [-3.976, 5.258, -13.759], [-1.622, 0.556, -13.679], [-6.336, 2.912, -13.067], [-9.299, 2.428, -13.029], [-2.968, 2.85, -13.148], [0.008, 4.955, -11.191], [-3.091, 4.948, -11.188], [-9.304, 3.094, -11.147], [-6.2, 4.989, -11.198], [-3.089, 3.09, -11.167], [-6.207, 3.127, -11.12], [-7.761, 0.616, -10.327], [-4.64, 0.61, -10.329], [-1.544, 0.597, -10.322], [-1.545, 2.49, -10.315], [-4.645, 2.5, -10.332], [-7.754, 2.507, -10.3], [-7.759, 4.982, -8.517], [-4.652, 4.978, -8.521], [-1.548, 4.975, -8.512], [-1.548, 3.081, -8.514], [-4.65, 3.084, -8.521], [-7.761, 3.088, -8.503], [-6.205, 0.601, -7.631], [-9.313, 0.599, -7.626], [-3.101, 0.598, -7.626], [-9.314, 2.499, -7.618], [-6.203, 2.502, -7.623], [-3.103, 2.498, -7.622], [-6.211, 0.013, -5.83], [-6.21, 3.088, -5.829], [-3.106, 0.012, -5.828], [-3.106, 3.087, -5.828], [0.001, 0.012, -5.827], [-0.0, 3.088, -5.826], [-7.765, 2.501, -4.931], [-7.765, 0.602, -4.931], [-4.659, 2.501, -4.931], [-4.659, 0.602, -4.931], [-1.553, 2.501, -4.931], [-1.553, 0.602, -4.931], [-4.659, 0.014, -3.138], [-4.659, 3.089, -3.138], [-1.553, 0.014, -3.138], [-1.553, 3.089, -3.138], [-7.765, 0.014, -3.138], [-7.765, 3.089, -3.138], [-6.212, 2.501, -2.242], [-6.212, 0.602, -2.242], [-3.106, 2.501, -2.242], [-3.106, 0.602, -2.242], [0.0, 2.501, -2.242], [0.0, 0.602, -2.242], [-3.106, 0.014, -0.448], [-3.106, 3.089, -0.448], [0.0, 0.014, -0.448], [0.0, 3.089, -0.448], [-6.212, 0.014, -0.448], [-6.212, 3.089, -0.448], [-4.659, 2.501, 0.448], [-4.659, 0.602, 0.448], [-1.553, 2.501, 0.448], [-1.553, 0.602, 0.448], [-7.765, 2.501, 0.448], [-7.765, 0.602, 0.448], [-1.553, 0.014, 2.242], [-1.553, 3.089, 2.242], [-7.765, 0.014, 2.242], [-7.765, 3.089, 2.242], [-4.659, 0.014, 2.242], [-4.659, 3.089, 2.242], [-3.106, 2.501, 3.138], [-3.106, 0.602, 3.138], [0.0, 2.501, 3.138], [0.0, 0.602, 3.138], [-6.212, 2.501, 3.138], [-6.212, 0.602, 3.138], [0.0, 0.014, 4.931], [0.0, 3.089, 4.931], [-6.212, 0.014, 4.931], [-6.212, 3.089, 4.931], [-3.106, 0.014, 4.931], [-3.106, 3.089, 4.931], [-1.552, 2.496, 5.827], [-1.553, 0.598, 5.829], [-7.765, 2.495, 5.828], [-7.765, 0.597, 5.83], [-4.659, 2.496, 5.827], [-4.659, 0.597, 5.829], [-4.66, 4.974, 7.62], [-1.553, 4.975, 7.621], [-7.768, 4.972, 7.621], [-4.662, 3.073, 7.629], [-1.552, 3.074, 7.628], [-7.767, 3.072, 7.63], [-3.107, 0.584, 8.512], [-6.215, 0.578, 8.511], [-3.106, 2.478, 8.512], [-6.215, 2.472, 8.517], [-0.001, 0.581, 8.517], [-0.001, 2.475, 8.52], [-3.108, 4.97, 10.314], [-6.214, 4.951, 10.309], [-9.323, 4.958, 10.32], [-3.105, 3.08, 10.321], [-6.219, 3.058, 10.332], [-9.316, 3.067, 10.332], [-4.667, 0.594, 11.13], [-4.654, 2.447, 11.17], [-1.557, 0.603, 11.144], [-7.764, 0.561, 11.157], [-7.772, 2.426, 11.212], [-1.558, 2.461, 11.194], [-1.586, 0.32, 13.101], [-7.684, 4.849, 13.018], [-4.641, 0.448, 13.116], [-5.694, 3.186, 13.725], [-3.323, 2.663, 13.673], [-7.957, 2.394, 13.852], [-0.954, 2.936, 13.757], [0.113, 4.775, 15.129], [-2.186, 0.949, 15.484], [-6.744, 0.744, 15.316], [-4.431, 4.571, 15.479], [-4.454, 2.096, 16.024], [-6.744, 3.254, 16.269], [-2.122, 3.416, 16.25], [0.171, 2.257, 16.098], [-0.905, 3.738, 18.825], [-1.021, 1.157, 18.009], [-7.963, 2.415, 18.502], [-5.577, 3.724, 18.806], [-8.102, 4.901, 17.682], [-5.718, 1.144, 17.964], [-3.286, 2.437, 18.497], [-3.384, 4.925, 17.88], [-2.281, 3.295, 21.0], [-2.314, 0.739, 20.316], [0.05, 2.103, 20.692], [-6.963, 3.3, 20.981], [0.053, 4.668, 21.514], [-7.006, 0.724, 20.271], [-4.613, 2.101, 20.667], [-4.569, 4.664, 21.429]]}}, {"contact_face": "(10-10)", "contact_strains_percent": [-2.6, -5.4], "area_angstrom2": 46.3, "formula": "Al54N54Zn46", "electron_barrier_eV": 2.71, "hole_barrier_eV": 2.9, "interface_energy_J_per_m2": 1.59, "k_mesh": [6, 4, 1], "largest_force_eV_per_angstrom": 0.109, "relaxation_settled": true, "thickest_mixed_layer_angstrom": 0.0, "contact_atoms": 46, "contact_atoms_over_3.6_angstrom_from_the_semiconductors": 32, "structure_from_the_learned_potential": {"lattice_angstrom": [[0.0, 4.974, 0.0], [-9.318, 0.0, 0.0], [4.41, 2.32, 39.38]], "species": ["Zn", "Zn", "Zn", "Zn", "Zn", "Zn", "Zn", "Zn", "Zn", "Zn", "Zn", "Zn", "Zn", "Zn", "Zn", "N", "Al", "Al", "Al", "N", "N", "N", "N", "N", "Al", "Al", "Al", "Al", "N", "N", "Al", "Al", "N", "N", "N", "N", "Al", "Al", "Al", "Al", "N", "Al", "N", "Al", "N", "Al", "N", "Al", "N", "Al", "N", "Al", "N", "Al", "N", "Al", "N", "Al", "N", "Al", "N", "Al", "N", "Al", "N", "Al", "N", "Al", "N", "Al", "N", "Al", "N", "Al", "N", "Al", "N", "Al", "N", "Al", "N", "Al", "N", "Al", "N", "Al", "N", "Al", "N", "Al", "N", "Al", "N", "Al", "N", "Al", "N", "Al", "N", "Al", "Al", "Al", "N", "N", "N", "N", "Al", "N", "Al", "Al", "N", "Al", "Al", "N", "Al", "N", "N", "N", "Al", "N", "Al", "N", "Al", "Zn", "Zn", "Zn", "Zn", "Zn", "Zn", "Zn", "Zn", "Zn", "Zn", "Zn", "Zn", "Zn", "Zn", "Zn", "Zn", "Zn", "Zn", "Zn", "Zn", "Zn", "Zn", "Zn", "Zn", "Zn", "Zn", "Zn", "Zn", "Zn", "Zn", "Zn"], "cartesian_positions_angstrom": [[-4.918, 0.734, -16.166], [-0.325, 0.956, -16.119], [-7.324, 4.677, -16.331], [-2.604, 4.553, -16.43], [-7.474, 2.26, -15.284], [-2.674, 2.068, -15.548], [-0.48, 3.451, -15.355], [-4.99, 3.151, -15.156], [-6.06, 0.663, -13.846], [-3.749, 4.947, -13.905], [-8.366, 4.918, -13.828], [-1.418, 0.51, -13.647], [-6.385, 3.092, -13.058], [-3.144, 2.498, -13.084], [-9.25, 2.474, -13.036], [-3.108, 3.065, -11.194], [-3.091, 4.93, -11.193], [-0.006, 4.949, -11.171], [-6.214, 4.984, -11.15], [-9.316, 3.088, -11.159], [-6.22, 3.122, -11.11], [-4.642, 0.605, -10.348], [-7.775, 0.617, -10.328], [-1.56, 0.591, -10.326], [-4.657, 2.495, -10.315], [-1.555, 2.484, -10.314], [-7.772, 2.505, -10.286], [-4.655, 4.975, -8.508], [-4.656, 3.081, -8.529], [-1.557, 3.078, -8.53], [-1.555, 4.971, -8.498], [-7.767, 4.979, -8.497], [-7.769, 3.087, -8.508], [-6.209, 0.599, -7.637], [-0.003, 0.599, -7.629], [-3.108, 0.596, -7.631], [-3.108, 2.495, -7.616], [-6.209, 2.5, -7.615], [-0.005, 2.497, -7.612], [-6.211, 0.013, -5.821], [-6.211, 3.088, -5.834], [-3.106, 0.011, -5.82], [-3.106, 3.087, -5.835], [-0.001, 0.012, -5.818], [-0.002, 3.087, -5.832], [-7.765, 2.501, -4.931], [-7.765, 0.602, -4.931], [-4.659, 2.501, -4.931], [-4.659, 0.602, -4.931], [-1.553, 2.501, -4.931], [-1.553, 0.602, -4.931], [-4.659, 0.014, -3.138], [-4.659, 3.089, -3.138], [-1.553, 0.014, -3.138], [-1.553, 3.089, -3.138], [-7.765, 0.014, -3.138], [-7.765, 3.089, -3.138], [-6.212, 2.501, -2.242], [-6.212, 0.602, -2.242], [-3.106, 2.501, -2.242], [-3.106, 0.602, -2.242], [0.0, 2.501, -2.242], [0.0, 0.602, -2.242], [-3.106, 0.014, -0.448], [-3.106, 3.089, -0.448], [0.0, 0.014, -0.448], [0.0, 3.089, -0.448], [-6.212, 0.014, -0.448], [-6.212, 3.089, -0.448], [-4.659, 2.501, 0.448], [-4.659, 0.602, 0.448], [-1.553, 2.501, 0.448], [-1.553, 0.602, 0.448], [-7.765, 2.501, 0.448], [-7.765, 0.602, 0.448], [-1.553, 0.014, 2.242], [-1.553, 3.089, 2.242], [-7.765, 0.014, 2.242], [-7.765, 3.089, 2.242], [-4.659, 0.014, 2.242], [-4.659, 3.089, 2.242], [-3.106, 2.501, 3.138], [-3.106, 0.602, 3.138], [0.0, 2.501, 3.138], [0.0, 0.602, 3.138], [-6.212, 2.501, 3.138], [-6.212, 0.602, 3.138], [0.0, 0.014, 4.931], [0.0, 3.089, 4.931], [-6.212, 0.014, 4.931], [-6.212, 3.089, 4.931], [-3.106, 0.014, 4.931], [-3.106, 3.089, 4.931], [-1.553, 2.5, 5.818], [-1.553, 0.603, 5.831], [-7.763, 2.5, 5.819], [-7.764, 0.603, 5.834], [-4.66, 2.5, 5.821], [-4.66, 0.602, 5.835], [-1.553, 4.987, 7.611], [-4.661, 4.985, 7.618], [-7.761, 4.987, 7.615], [-1.553, 3.088, 7.629], [-7.76, 3.088, 7.631], [-4.661, 3.086, 7.635], [-9.316, 0.6, 8.517], [-9.315, 2.493, 8.492], [-3.106, 0.596, 8.52], [-3.107, 2.489, 8.498], [-6.212, 2.492, 8.51], [-6.212, 0.597, 8.533], [-9.316, 4.99, 10.3], [-3.102, 4.978, 10.301], [-9.314, 3.103, 10.316], [-6.212, 4.984, 10.32], [-3.108, 3.086, 10.329], [-6.211, 3.091, 10.35], [-1.553, 0.612, 11.14], [-1.545, 2.469, 11.142], [-7.769, 0.624, 11.164], [-7.778, 2.482, 11.178], [-4.652, 0.589, 11.174], [-4.654, 2.456, 11.193], [-4.567, 4.835, 13.0], [-1.488, 0.464, 13.111], [-7.854, 0.246, 13.084], [-0.18, 2.836, 13.612], [-2.565, 3.129, 13.732], [-7.141, 2.927, 13.882], [-4.833, 2.416, 13.888], [-5.986, -0.069, 15.116], [-1.23, 4.586, 15.49], [-8.312, 1.036, 15.46], [-3.484, 0.795, 15.236], [-8.323, 3.526, 16.394], [-3.582, 3.385, 16.327], [-1.305, 2.114, 16.054], [-5.996, 2.365, 16.159], [-9.586, 5.401, 17.86], [-4.955, 5.346, 17.634], [-9.619, 2.952, 18.63], [-4.924, 2.926, 18.542], [-2.554, 4.302, 18.974], [-7.209, 4.267, 18.932], [-2.59, 1.745, 18.234], [-7.262, 1.722, 18.221], [-8.567, 3.743, 21.154], [-3.909, 3.723, 21.148], [-8.622, 1.195, 20.432], [-3.961, 1.163, 20.391], [-1.586, 2.54, 20.823], [-6.204, 2.523, 20.73], [-1.567, 5.078, 21.724], [-6.216, 5.051, 21.515]]}, "structure_relaxed_in_r2scan": {"lattice_angstrom": [[0.0, 4.974, 0.0], [-9.318, 0.0, 0.0], [4.415, 2.246, 39.297]], "species": ["Zn", "Zn", "Zn", "Zn", "Zn", "Zn", "Zn", "Zn", "Zn", "Zn", "Zn", "Zn", "Zn", "Zn", "Zn", "N", "Al", "Al", "Al", "N", "N", "N", "N", "N", "Al", "Al", "Al", "Al", "N", "N", "Al", "Al", "N", "N", "N", "N", "Al", "Al", "Al", "Al", "N", "Al", "N", "Al", "N", "Al", "N", "Al", "N", "Al", "N", "Al", "N", "Al", "N", "Al", "N", "Al", "N", "Al", "N", "Al", "N", "Al", "N", "Al", "N", "Al", "N", "Al", "N", "Al", "N", "Al", "N", "Al", "N", "Al", "N", "Al", "N", "Al", "N", "Al", "N", "Al", "N", "Al", "N", "Al", "N", "Al", "N", "Al", "N", "Al", "N", "Al", "N", "Al", "Al", "Al", "N", "N", "N", "N", "Al", "N", "Al", "Al", "N", "Al", "Al", "N", "Al", "N", "N", "N", "Al", "N", "Al", "N", "Al", "Zn", "Zn", "Zn", "Zn", "Zn", "Zn", "Zn", "Zn", "Zn", "Zn", "Zn", "Zn", "Zn", "Zn", "Zn", "Zn", "Zn", "Zn", "Zn", "Zn", "Zn", "Zn", "Zn", "Zn", "Zn", "Zn", "Zn", "Zn", "Zn", "Zn", "Zn"], "cartesian_positions_angstrom": [[-4.978, 0.859, -16.096], [-0.324, 0.94, -16.107], [-7.318, 4.67, -16.312], [-2.665, 4.583, -16.359], [-7.405, 2.235, -15.325], [-2.68, 2.105, -15.555], [-0.439, 3.44, -15.366], [-4.938, 3.328, -15.169], [-6.105, 0.614, -13.777], [-3.767, 5.124, -13.814], [-8.389, 4.877, -13.814], [-1.422, 0.572, -13.699], [-6.389, 3.044, -13.077], [-3.077, 2.679, -13.115], [-9.237, 2.508, -13.047], [-3.104, 3.08, -11.169], [-3.101, 4.944, -11.213], [-0.004, 4.96, -11.197], [-6.208, 4.995, -11.191], [-9.316, 3.1, -11.139], [-6.217, 3.133, -11.11], [-4.643, 0.608, -10.325], [-7.772, 0.621, -10.325], [-1.557, 0.595, -10.326], [-4.658, 2.498, -10.328], [-1.555, 2.488, -10.321], [-7.765, 2.511, -10.299], [-4.656, 4.978, -8.523], [-4.656, 3.083, -8.515], [-1.556, 3.08, -8.514], [-1.555, 4.974, -8.519], [-7.766, 4.983, -8.52], [-7.767, 3.089, -8.497], [-6.21, 0.601, -7.629], [-0.003, 0.599, -7.626], [-3.105, 0.597, -7.625], [-3.107, 2.497, -7.624], [-6.208, 2.502, -7.623], [-0.003, 2.499, -7.62], [-6.211, 0.013, -5.832], [-6.211, 3.088, -5.825], [-3.106, 0.012, -5.83], [-3.106, 3.087, -5.826], [-0.0, 0.012, -5.83], [-0.001, 3.088, -5.824], [-7.765, 2.501, -4.931], [-7.765, 0.602, -4.931], [-4.659, 2.501, -4.931], [-4.659, 0.602, -4.931], [-1.553, 2.501, -4.931], [-1.553, 0.602, -4.931], [-4.659, 0.014, -3.138], [-4.659, 3.089, -3.138], [-1.553, 0.014, -3.138], [-1.553, 3.089, -3.138], [-7.765, 0.014, -3.138], [-7.765, 3.089, -3.138], [-6.212, 2.501, -2.242], [-6.212, 0.602, -2.242], [-3.106, 2.501, -2.242], [-3.106, 0.602, -2.242], [0.0, 2.501, -2.242], [0.0, 0.602, -2.242], [-3.106, 0.014, -0.448], [-3.106, 3.089, -0.448], [0.0, 0.014, -0.448], [0.0, 3.089, -0.448], [-6.212, 0.014, -0.448], [-6.212, 3.089, -0.448], [-4.659, 2.501, 0.448], [-4.659, 0.602, 0.448], [-1.553, 2.501, 0.448], [-1.553, 0.602, 0.448], [-7.765, 2.501, 0.448], [-7.765, 0.602, 0.448], [-1.553, 0.014, 2.242], [-1.553, 3.089, 2.242], [-7.765, 0.014, 2.242], [-7.765, 3.089, 2.242], [-4.659, 0.014, 2.242], [-4.659, 3.089, 2.242], [-3.106, 2.501, 3.138], [-3.106, 0.602, 3.138], [0.0, 2.501, 3.138], [0.0, 0.602, 3.138], [-6.212, 2.501, 3.138], [-6.212, 0.602, 3.138], [0.0, 0.014, 4.931], [0.0, 3.089, 4.931], [-6.212, 0.014, 4.931], [-6.212, 3.089, 4.931], [-3.106, 0.014, 4.931], [-3.106, 3.089, 4.931], [-1.553, 2.5, 5.831], [-1.552, 0.602, 5.824], [-7.764, 2.5, 5.83], [-7.764, 0.602, 5.826], [-4.659, 2.5, 5.832], [-4.66, 0.601, 5.827], [-1.551, 4.988, 7.622], [-4.661, 4.987, 7.626], [-7.761, 4.989, 7.624], [-1.552, 3.087, 7.626], [-7.761, 3.089, 7.624], [-4.659, 3.086, 7.629], [-9.314, 0.604, 8.508], [-9.313, 2.498, 8.515], [-3.105, 0.598, 8.505], [-3.106, 2.492, 8.522], [-6.211, 2.496, 8.527], [-6.212, 0.6, 8.521], [-9.313, 5.0, 10.316], [-3.102, 4.983, 10.309], [-9.308, 3.11, 10.317], [-6.213, 4.989, 10.334], [-3.108, 3.091, 10.329], [-6.211, 3.097, 10.331], [-1.554, 0.631, 11.122], [-1.541, 2.484, 11.169], [-7.768, 0.634, 11.164], [-7.765, 2.492, 11.204], [-4.649, 0.602, 11.148], [-4.664, 2.466, 11.222], [-4.523, 4.958, 13.026], [-1.512, 0.518, 13.114], [-7.886, 0.262, 13.116], [-0.19, 2.768, 13.682], [-2.549, 3.236, 13.731], [-7.14, 2.909, 13.792], [-4.815, 2.531, 13.838], [-6.012, -0.157, 15.126], [-1.247, 4.658, 15.469], [-8.289, 1.071, 15.497], [-3.54, 0.896, 15.301], [-8.268, 3.57, 16.358], [-3.61, 3.466, 16.322], [-1.309, 2.193, 16.069], [-5.967, 2.313, 16.107], [-9.615, 5.396, 17.832], [-5.017, 5.348, 17.636], [-9.609, 2.961, 18.586], [-4.926, 2.947, 18.545], [-2.524, 4.32, 18.979], [-7.176, 4.304, 18.943], [-2.624, 1.751, 18.193], [-7.271, 1.746, 18.199], [-8.572, 3.719, 21.114], [-3.896, 3.715, 21.115], [-8.668, 1.163, 20.369], [-4.003, 1.149, 20.325], [-1.6, 2.51, 20.758], [-6.244, 2.506, 20.708], [-1.513, 5.065, 21.644], [-6.2, 5.047, 21.482]]}}], "notes_on_the_results": {"notes": ["in cell 2 the thin contact has sheared, changed its structure or lost its order, as most atoms in its middle have left its crystal's sites, and the interface energy includes what that gained", "the learned potential has this contact's own cell up to 12% from r²SCAN's, so its choice of cells, and the strain energy that the interface energy rests on, are less sure"]}, "run_times": ["structure search with the learned potential PET-MAD, 2 runs (154 atoms): 941 to 1,015 s each on 16 vCPUs (AMD EPYC).", "r²SCAN relaxation in our DFT code, 2 runs (154 atoms): 287 to 326 s each on 16 vCPUs (AMD EPYC).", "r²SCAN single point in our DFT code (154 atoms): 836 s on 16 vCPUs (Intel Xeon).", "r²SCAN single point in our DFT code (154 atoms): 155 s on 16 vCPUs (AMD EPYC)."]}